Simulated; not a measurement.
{"formula": "Rb2CoPt2S4", "space_group": "C2/m", "property": "Bader charges", "method": {"name": "r²SCAN+rVV10, with Bader's analysis of the density", "program": "our DFT code", "known_error": "In our tests on over 100 crystals, our DFT code's and VASP's mean charges of an element differed by 0.01 e in the median, and by about 0.3 e at most, in perchlorates, where our DFT code's match a calculation with all the electrons."}, "notes": ["A Bader charge is not an oxidation state: in a salt it's usually smaller, and in an alloy it also counts how the atoms share the space.", "Our own script averages the atoms' charges, and gives any maximum of the density on a bond between two like atoms of a non-metal or metalloid to those atoms.", "The values leave out spin–orbit coupling.", "The remaining notes are on the crystal's structure and ground state.", "r²SCAN's large moments can open a gap in a chalcogenide or pnictide of Fe, Co or Ni that is really a metal, as FeSe is, though a real gap may also be over twice as wide.", "r²SCAN+rVV10 can choose the wrong magnetic order, or give one to a crystal that really has none."], "structure": {"cell": {"a": 6.449, "b": 13.319, "c": 5.778, "beta": 120.4}, "sites": [["Rb", "4g", 0, 0.3414, 0], ["Co", "2a", 0, 0, 0], ["Pt", "2c", 0, 0, 0.5], ["Pt", "2d", 0, 0.5, 0.5], ["S", "8j", 0.1742, 0.112, 0.332]], "relaxed_in": "r²SCAN+rVV10", "starting_structure": "a calculated one, made by putting other elements into a structure from the Materials Project or the Crystallography Open Database and relaxing it with the learned potential PET-OMat"}, "values": {"mean_charges_e": {"Rb": 0.83, "Co": 0.67, "Pt": 0.1, "S": -0.63}, "mean_basin_volumes_Å3": {"Rb": 27.2, "Co": 12.9, "Pt": 21.8, "S": 25.8}}, "ground_state": {"method": "r²SCAN+rVV10", "program": "our DFT code", "energy_above_hull_meV_per_atom": 25, "magnetic_order": "antiferromagnetic"}, "notes_on_the_results": {"notes": ["The remaining notes are on the crystal's structure and ground state.", "The crystal's relaxation began in space group Fmmm with 9 atoms in the primitive cell, and didn't keep that symmetry."]}, "run_times": {"this_property": ["Our DFT code, r²SCAN+rVV10 single point with Bader charges (18 atoms, 128 k-points, spin-polarised): 62 s on 16 vCPUs (Intel Xeon)."]}}